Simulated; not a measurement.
{"material": "Ca₀.₅Pb₀.₅TiO₃/La₀.₅Y₀.₅Sc₀.₅In₀.₅O₃ on KTaO₃(001)", "family": "junctions of perovskite oxides", "design": {"substrate": "KTaO3", "face": "001", "first": "Ca0.5Pb0.5TiO3", "second": "La0.5Y0.5Sc0.5In0.5O3"}, "junction": "Ca₀.₅Pb₀.₅TiO₃/La₀.₅Y₀.₅Sc₀.₅In₀.₅O₃ on KTaO₃(001)", "structure": "perovskite", "substrate": "KTaO₃", "face": "(001)", "method": {"program": "dft", "version": "0.2.0 for most permittivities and relaxations of superlattices", "settings": "PAW at 520 eV. Each layer is relaxed in r²SCAN as a strained bulk crystal. Its band edges are those of a dielectric-dependent hybrid, which is PBE0 with its share of exact exchange set once to the inverse of the layer's electronic permittivity in r²SCAN. r²SCAN adds the shifts from a finer k-mesh and from spin–orbit coupling. The potentials at the atoms of an r²SCAN superlattice line up the two layers, whose middles are held while the interfaces relax, and the barriers are the mean of its two interfaces'."}, "check_against_measurements": {"summary": "The barrier for holes was compared with five measured junctions (Schafranek et al., 2011; Treske et al., 2015; Baniecki et al., 2017; Kim et al., 2019; Hoffmann et al., 2026), which are too few for a verdict. Two of the five are photoemission values that their authors think 0.3 and 0.4 eV too small, and two more junctions were left out since laboratories disagree. Its mean error was 0.58 eV in a value, more than the measured values' mean size of 0.34 eV, and 0.43 eV in a change between two junctions, which beats predicting no change (0.73 eV) only through one of the five. Two barriers calculated as 1.1 eV were measured as 0.16 and 0.30 eV, and one calculated as −0.54 eV as 0.15 eV. HSE06, which hadn't been chosen beforehand, did better on the same five, with 0.37 eV in a value and 0.16 eV in a change. The barrier for electrons did worse than predicting no change, with a mean error of 1.2 eV on six junctions, whose values were derived from valence offsets and gaps, or from tunnelling fits that their authors call underestimates (Kim et al., 2017 and 2019; Cho et al., 2021). Alloys and the gaps are unchecked.", "properties": {"barrier for holes": {"bar": "missed, with too few cases, an error in a change of 0.43 eV, against a bar of 0.35 and 0.73 for predicting no change, and an error in a value of 0.58 eV, against a bar of 0.17", "least_change_taken_as_resolved": "0.75 eV"}}, "failed": {"barrier for electrons": "an error in a change of 0.83 eV, against a bar of 0.13 and 0.27 for predicting no change"}}, "warnings": "An alloy is one small ordered cell, the interfaces are undoped, and the atoms don't vibrate. Whether a layer could be grown, or would relax its strain, separate or take another structure, is untested. Each bulk layer keeps a centre of inversion, so a ferroelectric is calculated unpolarised. The superlattice's free planes can polarise. In five junctions with a titanate, barring their moves in the plane changed the r²SCAN line-up by up to 0.05 eV. Relaxed in the DFT code's r²SCAN, eleven alloys' lattice constants lay from 0.1% below to 0.8% above the interpolated ones, so an alloy's strains can be out by that much. Two B cations in equal amounts are in rock-salt order, whose gap may be far from a random alloy's. The layers share an AO plane at one interface and a BO₂ plane at the other, and the barriers are the mean of the two. Those planes leave no charge even where the cations' valences differ, so any electron gas is left out.", "definitions": "The barrier for electrons is the second layer's conduction edge less the first's, and that for holes is the first's valence edge less the second's. Of the four methods, the last is the result, and the only one that the check against measurements speaks of. The substrate only sets the lattice in the plane. Strain is positive under tension, against a lattice that in an alloy is interpolated linearly between calculated ones.", "barriers_from_the_first_layer_into_the_second_eV": {"r²SCAN": {"electrons": 2.637, "holes": 0.676}, "HSE06": {"electrons": 2.473, "holes": 1.015}, "dielectric-dependent hybrid": {"electrons": 2.725, "holes": 1.318}, "that hybrid with spin–orbit coupling": {"electrons": 2.748, "holes": 1.322}}, "calculated_alignment": "straddling (type I)", "layers": [{"material": "Ca₀.₅Pb₀.₅TiO₃", "is_an_ordered_model_of_an_alloy": true, "strains_along_the_cell_vectors_in_the_plane_percent": [2.92, 2.92], "principal_strains_in_the_plane_percent": [2.92, 2.92], "strain_along_the_growth_percent": -1.98, "mean_bonds_A": {"Ti–O": 1.986}, "mean_B_O_B_angles_degrees": {"in the plane": 164.9, "across the plane": 159.3}, "electronic_permittivity_r2scan": 6.62, "share_of_exact_exchange": 0.151, "orbitals_of_the_edges_r2scan": {"valence": {"O 2p": 0.727, "Pb 6s": 0.26, "Pb 6p": 0.009}, "conduction": {"O 2p": 0.024, "Ti 3d": 0.973}}, "gap_eV": {"r²SCAN": 1.597, "HSE06": 2.41, "dielectric-dependent hybrid": 2.379, "that hybrid with spin–orbit coupling": 2.352}, "structure_before_relaxing_A": {"symbols": ["O", "O", "O", "O", "O", "O", "O", "O", "O", "O", "O", "O", "Ti", "Ti", "Ti", "Ti", "Ca", "Pb", "Ca", "Pb"], "cell": [[5.643, 0.0, 0.0], [0.0, 5.643, 0.0], [0.0, 0.0, 7.621329]], "positions": [[1.269675, 1.551825, -0.190536], [4.091175, 1.269675, 0.190536], [1.551825, 4.373325, -0.190536], [4.373325, 4.091175, 0.190536], [0.282145, 0.0, 1.905332], [2.539355, 2.8215, 1.905332], [1.269675, 1.551825, 4.001201], [4.091175, 1.269675, 3.620128], [1.551825, 4.373325, 4.001201], [4.373325, 4.091175, 3.620128], [-0.282145, 0.0, 5.715997], [3.103645, 2.8215, 5.715997], [0.0, 0.0, 0.0], [2.8215, 2.8215, 0.0], [0.0, 0.0, 3.810665], [2.8215, 2.8215, 3.810665], [2.8215, 0.0, 1.905332], [0.0, 2.8215, 1.905332], [2.8215, 0.0, 5.715997], [0.0, 2.8215, 5.715997]]}, "structure_after_relaxing_A": {"symbols": ["O", "O", "O", "O", "O", "O", "O", "O", "O", "O", "O", "O", "Ti", "Ti", "Ti", "Ti", "Ca", "Pb", "Ca", "Pb"], "cell": [[5.643, 0.0, 0.0], [0.0, 5.643, 0.0], [0.0, 0.0, 7.600642]], "positions": [[1.378796, 1.442052, 7.396697], [4.135513, 1.31286, 0.28937], [1.507487, 4.33014, 7.311272], [4.264204, 4.200948, 0.203945], [0.379103, -0.042761, 1.90016], [2.537179, 2.948452, 1.90016], [1.378796, 1.442052, 4.004266], [4.135513, 1.31286, 3.510951], [1.507487, 4.33014, 4.089691], [4.264204, 4.200948, 3.596376], [5.263897, 0.042761, 5.700481], [3.105821, 2.694548, 5.700481], [-0.0, 0.0, 0.0], [2.8215, 2.8215, 0.0], [-0.0, 0.0, 3.800321], [2.8215, 2.8215, 3.800321], [2.83466, -0.117515, 1.90016], [-0.085087, 2.76769, 1.90016], [2.80834, 0.117515, 5.700481], [0.085087, 2.87531, 5.700481]]}}, {"material": "La₀.₅Y₀.₅Sc₀.₅In₀.₅O₃", "is_an_ordered_model_of_an_alloy": true, "strains_along_the_cell_vectors_in_the_plane_percent": [-1.09, -1.09], "principal_strains_in_the_plane_percent": [-1.09, -1.09], "strain_along_the_growth_percent": 1.5, "mean_bonds_A": {"In–O": 2.161, "Sc–O": 2.097}, "mean_B_O_B_angles_degrees": {"in the plane": 142.7, "across the plane": 140.9}, "electronic_permittivity_r2scan": 4.38, "share_of_exact_exchange": 0.228, "orbitals_of_the_edges_r2scan": {"valence": {"O 2p": 0.944, "In 4d": 0.017, "La 5p": 0.018, "La 5d": 0.009}, "conduction": {"O 2s": 0.027, "O 2p": 0.048, "In 5p": 0.042, "Sc 3d": 0.394, "La 5d": 0.144, "La 4f": 0.234, "Y 4d": 0.105}}, "gap_eV": {"r²SCAN": 4.909, "HSE06": 5.898, "dielectric-dependent hybrid": 6.422, "that hybrid with spin–orbit coupling": 6.422}, "structure_before_relaxing_A": {"symbols": ["O", "O", "O", "O", "O", "O", "O", "O", "O", "O", "O", "O", "In", "Sc", "Sc", "In", "La", "Y", "La", "Y"], "cell": [[5.643, 0.0, 0.0], [0.0, 5.643, 0.0], [0.0, 0.0, 8.122076]], "positions": [[1.269675, 1.551825, -0.203029], [4.091175, 1.269675, 0.203029], [1.551825, 4.373325, -0.203029], [4.373325, 4.091175, 0.203029], [0.282182, 0.0, 2.030519], [2.539318, 2.8215, 2.030519], [1.269675, 1.551825, 4.264067], [4.091175, 1.269675, 3.858009], [1.551825, 4.373325, 4.264067], [4.373325, 4.091175, 3.858009], [-0.282182, 0.0, 6.091557], [3.103682, 2.8215, 6.091557], [0.0, 0.0, 0.0], [2.8215, 2.8215, 0.0], [0.0, 0.0, 4.061038], [2.8215, 2.8215, 4.061038], [2.8215, 0.0, 2.030519], [0.0, 2.8215, 2.030519], [2.8215, 0.0, 6.091557], [0.0, 2.8215, 6.091557]]}, "structure_after_relaxing_A": {"symbols": ["O", "O", "O", "O", "O", "O", "O", "O", "O", "O", "O", "O", "In", "Sc", "Sc", "In", "La", "Y", "La", "Y"], "cell": [[5.643, 0.0, 0.0], [0.0, 5.643, 0.0], [-0.013667, 0.011024, 8.189723]], "positions": [[1.110647, 1.755428, 7.632221], [3.934925, 1.164774, 0.512112], [1.694409, 4.489251, 7.677611], [4.518687, 3.898596, 0.557502], [0.581364, 0.340993, 2.088236], [2.063655, 3.018442, 2.004494], [1.06028, 1.721131, 4.668033], [3.961601, 1.116198, 3.629736], [1.667732, 4.537826, 4.559987], [4.569053, 3.932894, 3.52169], [5.04797, -0.329969, 6.101487], [3.565678, 2.635582, 6.185229], [-0.0, 0.0, 0.0], [2.8215, 2.8215, 0.0], [-0.006833, 0.005512, 4.094861], [2.814667, 2.827012, 4.094861], [2.876798, -0.271387, 2.05755], [-0.118773, 2.530167, 2.039585], [2.752536, 0.282411, 6.132173], [0.105106, 3.123857, 6.150138]]}}], "superlattice": {"thicknesses_A": {"Ca₀.₅Pb₀.₅TiO₃": 20.9, "La₀.₅Y₀.₅Sc₀.₅In₀.₅O₃": 26.6}, "atoms_held": [1, 3, 6, 8, 11, 14, 17, 20, 23, 26, 29, 31, 34, 36, 39, 42, 45, 48, 51, 53, 56, 59, 63, 66, 70, 73, 76, 79, 82, 85, 89, 92, 95, 98, 102, 105, 108, 111, 115, 118], "structure_before_relaxing_A": {"symbols": ["O", "O", "O", "O", "O", "O", "O", "O", "O", "O", "O", "O", "O", "O", "O", "O", "O", "O", "O", "O", "O", "O", "O", "O", "O", "O", "O", "O", "O", "O", "O", "O", "O", "Ti", "Ti", "Ti", "Ti", "Ti", "Ti", "Ti", "Ti", "Ti", "Ti", "Ti", "Ca", "Ca", "Ca", "Pb", "Pb", "Pb", "Ca", "Ca", "Pb", "Pb", "Pb", "O", "O", "O", "O", "O", "O", "O", "O", "O", "O", "O", "O", "O", "O", "O", "O", "O", "O", "O", "O", "O", "O", "O", "O", "O", "O", "O", "O", "O", "O", "O", "O", "O", "O", "O", "O", "O", "O", "O", "In", "In", "In", "Sc", "Sc", "Sc", "Sc", "Sc", "Sc", "Sc", "In", "In", "In", "La", "La", "La", "Y", "Y", "Y", "La", "La", "La", "La", "Y", "Y", "Y"], "cell": [[5.643, 0.0, 0.0], [0.0, 5.643, 0.0], [-0.044418, 0.035828, 47.518365]], "positions": [[1.334378, 1.47788, 47.31442], [1.378796, 1.442052, 7.396697], [1.378796, 1.442052, 14.997339], [4.135513, 1.31286, 7.890012], [4.135513, 1.31286, 15.490654], [1.463069, 4.365968, 47.228995], [1.507487, 4.33014, 7.311272], [1.507487, 4.33014, 14.911914], [4.264204, 4.200948, 7.804587], [4.264204, 4.200948, 15.405229], [0.379103, 5.600239, 1.90016], [0.379103, 5.600239, 9.500802], [0.379103, 5.600239, 17.101444], [2.537179, 2.948452, 1.90016], [2.537179, 2.948452, 9.500802], [2.537179, 2.948452, 17.101444], [1.378796, 1.442052, 4.004266], [1.378796, 1.442052, 11.604908], [1.378796, 1.442052, 19.20555], [4.135513, 1.31286, 3.510951], [4.135513, 1.31286, 11.111593], [4.135513, 1.31286, 18.712235], [1.507487, 4.33014, 4.089691], [1.507487, 4.33014, 11.690333], [1.507487, 4.33014, 19.290975], [4.264204, 4.200948, 3.596376], [4.264204, 4.200948, 11.197018], [4.264204, 4.200948, 18.79766], [5.263897, 0.042761, 5.700481], [5.263897, 0.042761, 13.301123], [3.105821, 2.694548, 5.700481], [3.105821, 2.694548, 13.301123], [3.105821, 2.694548, 20.901765], [-0.0, -0.0, 0.0], [-0.0, 5.643, 7.600642], [-0.0, 5.643, 15.201284], [2.8215, 2.8215, 7.600642], [2.8215, 2.8215, 15.201284], [-0.0, 5.643, 3.800321], [-0.0, 5.643, 11.400963], [-0.0, 5.643, 19.001605], [2.8215, 2.8215, 3.800321], [2.8215, 2.8215, 11.400963], [2.8215, 2.8215, 19.001605], [2.83466, 5.525485, 1.90016], [2.83466, 5.525485, 9.500802], [2.83466, 5.525485, 17.101444], [5.557913, 2.76769, 1.90016], [5.557913, 2.76769, 9.500802], [5.557913, 2.76769, 17.101444], [2.80834, 0.117515, 5.700481], [2.80834, 0.117515, 13.301123], [0.085087, 2.87531, 5.700481], [0.085087, 2.87531, 13.301123], [0.085087, 2.87531, 20.901765], [1.120897, 1.74716, 22.391694], [1.10723, 1.758184, 30.581417], [1.093563, 1.769208, 38.77114], [3.931508, 1.16753, 23.461308], [3.917841, 1.178554, 31.651031], [3.904174, 1.189578, 39.840754], [3.934925, 1.164774, 0.512112], [1.704659, 4.480983, 22.437084], [1.690992, 4.492007, 30.626807], [1.677325, 4.503031, 38.81653], [4.51527, 3.901352, 23.506698], [4.501603, 3.912376, 31.696421], [4.487936, 3.9234, 39.886144], [4.518687, 3.898596, 0.557502], [0.577947, 0.343749, 25.037432], [0.56428, 0.354773, 33.227155], [0.550613, 0.365797, 41.416878], [2.060238, 3.021198, 24.95369], [2.046571, 3.032222, 33.143413], [2.032904, 3.043246, 41.333136], [1.056863, 1.723887, 27.617229], [1.043196, 1.734911, 35.806952], [1.029529, 1.745935, 43.996675], [3.958184, 1.118954, 26.578932], [3.944517, 1.129978, 34.768655], [3.93085, 1.141002, 42.958378], [1.664315, 4.540582, 27.509183], [1.650648, 4.551606, 35.698906], [1.636981, 4.56263, 43.888629], [4.565636, 3.93565, 26.470886], [4.551969, 3.946674, 34.660609], [4.538302, 3.957698, 42.850332], [5.05822, 5.304763, 20.86096], [5.044553, 5.315787, 29.050683], [5.030886, 5.326811, 37.240406], [5.017219, 5.337835, 45.430129], [3.562261, 2.638338, 29.134425], [3.548594, 2.649362, 37.324148], [3.534927, 2.660386, 45.513871], [-0.003417, 5.645756, 22.949196], [-0.017084, 5.65678, 31.138919], [-0.030751, 5.667804, 39.328642], [2.818083, 2.824256, 22.949196], [2.804416, 2.83528, 31.138919], [2.790749, 2.846304, 39.328642], [2.8215, 2.8215, 0.0], [-0.01025, 5.651268, 27.044057], [-0.023917, 5.662292, 35.23378], [-0.037584, 5.673316, 43.423503], [2.81125, 2.829768, 27.044057], [2.797583, 2.840792, 35.23378], [2.783916, 2.851816, 43.423503], [2.873381, 5.374369, 25.006746], [2.859714, 5.385393, 33.196469], [2.846047, 5.396417, 41.386192], [5.52081, 2.532923, 24.988781], [5.507143, 2.543947, 33.178504], [5.493476, 2.554971, 41.368227], [2.762786, 0.274143, 20.891646], [2.749119, 0.285167, 29.081369], [2.735452, 0.296191, 37.271092], [2.721785, 0.307215, 45.460815], [0.101689, 3.126613, 29.099334], [0.088022, 3.137637, 37.289057], [0.074355, 3.148661, 45.47878]]}, "structure_after_relaxing_A": {"symbols": ["O", "O", "O", "O", "O", "O", "O", "O", "O", "O", "O", "O", "O", "O", "O", "O", "O", "O", "O", "O", "O", "O", "O", "O", "O", "O", "O", "O", "O", "O", "O", "O", "O", "Ti", "Ti", "Ti", "Ti", "Ti", "Ti", "Ti", "Ti", "Ti", "Ti", "Ti", "Ca", "Ca", "Ca", "Pb", "Pb", "Pb", "Ca", "Ca", "Pb", "Pb", "Pb", "O", "O", "O", "O", "O", "O", "O", "O", "O", "O", "O", "O", "O", "O", "O", "O", "O", "O", "O", "O", "O", "O", "O", "O", "O", "O", "O", "O", "O", "O", "O", "O", "O", "O", "O", "O", "O", "O", "O", "In", "In", "In", "Sc", "Sc", "Sc", "Sc", "Sc", "Sc", "Sc", "In", "In", "In", "La", "La", "La", "Y", "Y", "Y", "La", "La", "La", "La", "Y", "Y", "Y"], "cell": [[5.643, 0.0, 0.0], [0.0, 5.643, 0.0], [-0.044418, 0.035828, 47.518365]], "positions": [[1.019742, 1.588425, 46.99452], [1.378796, 1.442052, 7.396697], [1.352167, 1.42011, 14.990294], [4.135513, 1.31286, 7.890012], [4.097401, 1.327966, 15.472647], [1.473357, 4.415542, 46.98343], [1.507487, 4.33014, 7.311272], [1.456158, 4.345445, 14.90801], [4.264204, 4.200948, 7.804587], [4.209935, 4.197458, 15.406372], [0.419122, 5.554818, 1.823652], [0.379103, 5.600239, 9.500802], [0.365753, 5.549902, 17.098926], [2.584741, 3.003901, 1.93419], [2.537179, 2.948452, 9.500802], [2.483672, 2.905225, 17.089784], [1.438729, 1.434278, 3.974178], [1.378796, 1.442052, 11.604908], [1.283811, 1.466817, 19.233639], [4.177313, 1.241518, 3.501294], [4.135513, 1.31286, 11.111593], [4.079543, 1.252623, 18.691069], [1.626519, 4.335555, 4.100145], [1.507487, 4.33014, 11.690333], [1.548208, 4.345563, 19.274456], [4.390756, 4.164671, 3.589169], [4.264204, 4.200948, 11.197018], [4.228667, 4.191906, 18.739801], [5.295343, 0.028354, 5.691849], [5.263897, 0.042761, 13.301123], [3.16189, 2.666029, 5.714203], [3.105821, 2.694548, 13.301123], [3.176194, 2.69186, 20.867549], [-0.112291, 0.024055, -0.065749], [0.0, 5.643, 7.600642], [0.118769, 5.663784, 15.172587], [2.8215, 2.8215, 7.600642], [2.954719, 2.801895, 15.224696], [-0.107526, 5.672622, 3.759662], [0.0, 5.643, 11.400963], [-0.077738, 5.799194, 18.987303], [2.708658, 2.841141, 3.803933], [2.8215, 2.8215, 11.400963], [2.833716, 2.984241, 19.010587], [2.762383, 5.509533, 2.055577], [2.83466, 5.525485, 9.500802], [2.840136, 5.582754, 17.033814], [5.576271, 2.845528, 1.859592], [5.557913, 2.76769, 9.500802], [5.660194, 2.915332, 17.096222], [2.771712, 0.159754, 5.749217], [2.80834, 0.117515, 13.301123], [0.016175, 2.91499, 5.701753], [0.085087, 2.87531, 13.301123], [0.071136, 2.924132, 21.013766], [1.231317, 1.640341, 22.572348], [1.10723, 1.758184, 30.581417], [1.092942, 1.760548, 38.759659], [4.006436, 1.179438, 23.436746], [3.917841, 1.178554, 31.651031], [3.895075, 1.19743, 39.850541], [3.943794, 0.975474, 0.246678], [1.856728, 4.570276, 22.612062], [1.690992, 4.492007, 30.626807], [1.662258, 4.501528, 38.815937], [4.559238, 3.876882, 23.519927], [4.501603, 3.912376, 31.696421], [4.46337, 3.93413, 39.91132], [4.535326, 3.962628, 0.076894], [0.592081, 0.321461, 25.099804], [0.56428, 0.354773, 33.227155], [0.530492, 0.375033, 41.42731], [2.085852, 3.011174, 24.99583], [2.046571, 3.032222, 33.143413], [1.993763, 3.043222, 41.329369], [1.064038, 1.723402, 27.626479], [1.043196, 1.734911, 35.806952], [0.977155, 1.752168, 44.021176], [3.976265, 1.129411, 26.578875], [3.944517, 1.129978, 34.768655], [3.903167, 1.147223, 42.942136], [1.660686, 4.528522, 27.546078], [1.650648, 4.551606, 35.698906], [1.59202, 4.562859, 43.886726], [4.572067, 3.936671, 26.484925], [4.551969, 3.946674, 34.660609], [4.493737, 3.966727, 42.899901], [5.192974, 5.636368, 20.860665], [5.038187, 5.31414, 29.066001], [5.030886, 5.326811, 37.240406], [5.0574, 5.436986, 45.484956], [3.570711, 2.635521, 29.14557], [3.548594, 2.649362, 37.324148], [3.43949, 2.650681, 45.459672], [0.046773, 5.585711, 23.021836], [-0.017084, 5.65678, 31.138919], [-0.042205, 5.671841, 39.334912], [2.81207, 2.808942, 23.023754], [2.804416, 2.83528, 31.138919], [2.773837, 2.845801, 39.329432], [2.818976, 2.826499, -0.092824], [-0.006249, 5.642483, 27.071643], [-0.023917, 5.662292, 35.23378], [-0.062233, 5.691451, 43.42875], [2.826185, 2.83499, 27.070014], [2.797583, 2.840792, 35.23378], [2.716305, 2.833056, 43.4078], [2.887063, 5.39001, 24.999969], [2.859714, 5.385393, 33.196469], [2.823501, 5.394623, 41.389067], [5.54463, 2.504057, 25.035012], [5.507143, 2.543947, 33.178504], [5.447362, 2.560792, 41.400044], [2.767223, 0.215184, 20.903651], [2.750236, 0.286829, 29.092671], [2.735452, 0.296191, 37.271092], [2.674577, 0.245629, 45.494588], [0.110606, 3.128337, 29.10608], [0.088022, 3.137637, 37.289057], [-0.010165, 3.168442, 45.517714]]}}, "run_times": ["r²SCAN relaxation of a strained layer in the DFT code, 4 runs (20 atoms): 67 to 124 s each on 16 vCPUs (AMD EPYC, Intel Xeon).", "r²SCAN bands and permittivity of a strained layer in the DFT code, 2 runs (20 atoms): 141 to 179 s each on 16 vCPUs (AMD EPYC, Intel Xeon).", "r²SCAN, HSE06, dielectric-dependent hybrid and spin–orbit levels of a strained layer in the DFT code, 2 runs (20 atoms): 239 to 294 s each on 16 vCPUs (AMD EPYC, Intel Xeon).", "r²SCAN relaxation of the superlattice (120 atoms): 537 s on 16 vCPUs (Intel Xeon)."]}